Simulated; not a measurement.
{"fragment": "BOH", "formula": "BHO", "face": "W(110)", "about": "Part of a network of reactions for the thermal atomic layer deposition of W on itself. The slab was cut from the crystal at rev-vdW-DF2's lattice (a = 3.172 Å), and is 6.7 Å thick, with its lowest 50% of atoms held. In rev-vdW-DF2's tests of this slab with Cl, CO and an adatom, a finer k-mesh than the energies' moved an energy of adsorption by up to 0.04 eV (2.1%), a wider cell (where the site was the same) by 0.010 eV (0.5%), and more held layers by 0.02 eV (0.8%), where the percentages are of those energies' mean size.", "method": "Plane-wave PAW DFT. rev-vdW-DF2 made the structures and vibrations, from starts that learned potentials proposed, and r²SCAN+rVV10, optB88-vdW and RPBE are single points on those structures. optB88-vdW is close kin to rev-vdW-DF2, so their agreement shows little, and RPBE has no dispersion, so it binds large fragments too weakly. A star marks what is adsorbed. Each fragment is alone in its cell on a clean face, where a film that grows is crowded and rough. Energies are electronic, with no zero-point energy unless they say so. The slab is W64, with its lowest 32 atoms held, in a cell of 1.14 nm² by 22.5 Å, with a dipole correction. Its k-mesh is 3×3 for structures and 3×3 for energies, which are extrapolated from a Gaussian smearing of 0.2 eV. Each energy had a search for lower electronic states. rev-vdW-DF2's also tested for a magnet, and the other methods have spin only where it found one. Free molecules and solids were relaxed in rev-vdW-DF2 too, in cells and meshes of their own, and each method has one cutoff for them and the slab. Atoms count as bonded within 1.22 times the sum of their covalent radii plus 0.1 Å, and hollows of different stacking aren't told apart. Wavenumbers are with the slab held still, so by the reduced mass the stretch of a bond to one of its atoms is too low, by up to about half where that atom is much the lighter.", "search": "The learned potential PET-MAD relaxed 40 starts, which were made by docking it at random sites. It then tried 16 changes to the lowest. Another learned potential relaxed 96 more starts. DFT relaxed 3 of the proposed structures.", "known_errors": ["Against 9 binding energies of H, O and small molecules on Ru, Rh and Ir, derived from measurements, the mean absolute error was 0.33 eV (29% of the mean size) in rev-vdW-DF2, 0.49 (43%) in r²SCAN+rVV10, 0.33 (29%) in optB88-vdW and 0.29 (25%) in RPBE. In rev-vdW-DF2, all of them were too strong. RPBE's error is mostly that of NH₃ and two alkanes, which it binds too weakly or not at all. In rev-vdW-DF2, 7 differences between them of over 0.2 eV (0.61 on average) were 25% off, and 100% had the right sign. So rev-vdW-DF2 missed our pass mark (0.2 eV and 25%, with differences under 50% off and 85% right in sign). Trends between faces are barely tested. No measured case had a halogen, a precursor or a large ligand, or was on Mo or a compound.", "A random 75 early fragments were searched again, about three times as hard and from another seed. In rev-vdW-DF2 that found a state over 0.1 eV lower (3% of a mean formation energy) in 6 of them, by at most 0.8 eV. The larger ones among them had had about 50 to 65 starts on PET-MAD, where later ones have 112."], "formation_energy_eV": {"reaction": "BH3(g) + H2O(g) → BOH* + 2 H2(g)", "rev-vdW-DF2": -2.61, "r²SCAN+rVV10": -2.76, "optB88-vdW": -2.51, "RPBE": -2.17, "range": "0.59 eV, 23% of their mean size (0.25 eV without RPBE)", "signs": "agree"}, "in_rev-vdW-DF2": {"bonded": "B to 4 W", "bonds_to_the_slab_Å": {"B1–W(s)": [2.24, 2.25, 2.64, 2.64]}, "own_bonds_Å": {"B1–O2": 1.37, "O2–H3": 0.97}, "bader_charge_e": -0.44, "bader_charges_e": {"B1": 0.34, "O2": -1.35, "H3": 0.58}, "work_function_eV": {"clean": 5.02, "with_it": 4.92}, "d_band_centre_of_the_bonded_atoms_when_clean_eV": 0.0, "largest_move_of_a_slab_atom_Å": 0.08, "wavenumbers_cm-1": "80 117 125 241 323 342 888 1207 3670", "structure_Å": "B1 0.00 0.00 1.53; O2 0.04 -0.04 2.90; H3 -0.15 0.80 3.35; W(s) 1.79 -1.27 0.06; W(s) 0.95 1.35 0.00; W(s) -0.95 -1.34 0.00; W(s) -1.79 1.27 0.06"}, "run_times": ["a search for a fragment's poses with the learned potential PET-MAD (67 atoms): 103 s on 16 vCPUs (Intel Xeon).", "relaxations with a learned potential, and not DFT (67 atoms): 17 s on one shared H100.", "rev-vdW-DF2 relaxation of a slab, 4 runs (64 to 67 atoms): 78 to 320 s each on 16 vCPUs (AMD EPYC, Intel Xeon).", "rev-vdW-DF2 single point on a slab, with a search for lower electronic states, 3 runs (64 to 67 atoms): 35 to 337 s each on 16 vCPUs (AMD EPYC).", "r²SCAN+rVV10 single point on a slab, with a search for lower electronic states, 2 runs (64 to 67 atoms): 196 to 345 s each on 16 vCPUs (Intel Xeon).", "optB88-vdW single point on a slab, with a search for lower electronic states, 2 runs (64 to 67 atoms): 75 to 92 s each on 16 vCPUs (AMD EPYC, Intel Xeon).", "RPBE single point on a slab, with a search for lower electronic states, 2 runs (64 to 67 atoms): 36 to 80 s each on 16 vCPUs (AMD EPYC, Intel Xeon).", "rev-vdW-DF2 force constants of an adsorbate by finite differences in the DFT code (67 atoms): 645 s on 16 vCPUs (Intel Xeon)."]}